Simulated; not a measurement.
{"formula": "Ti3Te4", "space_group": "C2/m", "property": "magnetic ground state among collinear orders", "method": {"name": "r²SCAN", "program": "dft", "known_error": "On metals with no moment on V to Ni or in an f shell in our tests, it told rightly whether a magnet has a net moment or is an antiferromagnet in 4 of 7, gave moments to 7 of 18 that have no magnetic order, and made weak magnets' moments several times too large. Its competing phases and elements may have used any of our builds. Put on one zero, their energies agreed within 0.13 meV per atom in nine of ten, but about one magnetic run in fifty ended in another state."}, "notes": ["The moments are spins alone, and a site's is that within a sphere whose radius is about 0.4 of its atom's shortest bond.", "A label such as Ti1 counts that element's sites, in the structure's order.", "The values with spin–orbit coupling rest on a further run, with no atom moved and the spins started along c. All the others leave it out.", "The polarisation is averaged over about 0.1 eV.", "A crystal with this formula and space group has been made, but this one began from another, predicted structure, and needn't have the same arrangement of atoms.", "r²SCAN can give a metal moments that are too large, or that the real one lacks, and can choose the wrong order."], "caution": "Some of these results are doubtful; see the notes after them.", "values": {"magnetic_order": "ferromagnetic", "kind_of_order_is_decided_in_this_method": false, "net_moment_μB_per_formula_unit": 3.98, "magnetisation_T": 0.26, "site_moments_μB": {"Ti1": 1.3, "Ti2": 1.06, "Te1": -0.08, "Te2": -0.08}, "spin_polarisation_at_fermi_level_percent": 93, "with_spin_orbit": {"sizes_of_spin_moments_μB": {"Ti": {"from": 1.06, "to": 1.3}}, "net_spin_moment_μB_per_formula_unit": 3.98}, "without_it_on_the_same_k_points": {"sizes_of_spin_moments_μB": {"Ti": {"from": 1.05, "to": 1.3}}, "net_spin_moment_μB_per_formula_unit": 3.96}, "list_of_orders_from_another_structure_or_filling": [{"order": "spins opposed in all of the Ti1–Ti2 pairs at 3.22 Å, none of the Ti2–Ti2 pairs at 3.45 Å, none at 4.62 Å, all of the Ti1–Ti2 pairs at 5.36 Å and none of the Ti2–Ti2 pairs at 6.45 Å (0.8 μB on Ti)", "energy_meV_per_magnetic_atom": 0}, {"order": "spins opposed in half of the Ti1–Ti2 pairs at 3.22 Å, none of the Ti2–Ti2 pairs at 3.45 Å, none at 4.62 Å, half of the Ti1–Ti2 pairs at 5.36 Å and none of the Ti2–Ti2 pairs at 6.45 Å", "energy_meV_per_magnetic_atom": 3.8}, {"order": "spins opposed in all of the Ti1–Ti2 pairs at 3.22 Å, none of the Ti2–Ti2 pairs at 3.45 Å, all at 4.62 Å, none of the Ti1–Ti2 pairs at 5.36 Å and half of the Ti2–Ti2 pairs at 6.45 Å (0.7 to 1.1 μB on Ti)", "energy_meV_per_magnetic_atom": 6.1}]}, "structure": {"cell": {"a": 15.172, "b": 3.868, "c": 6.977, "beta": 119.36}, "sites": [["Ti", "2a", 0, 0, 0], ["Ti", "4i", 0.2565, 0, 0.2114], ["Te", "4i", 0.1109, 0, 0.7741], ["Te", "4i", 0.3619, 0, 0.6989]], "relaxed_in": "r²SCAN", "starting_structure": "a calculated one from the Alexandria database"}, "ground_state": {"method": "r²SCAN", "program": "dft", "energy_above_hull_meV_per_atom": 0}, "notes_on_the_results": {"notes": ["The magnetic order is undecided.", "By their coarse meshes of k-points, the list's energies can be several meV off.", "The runs in the list of orders may have had another structure, spin state or filling of the orbitals than the ground state, so their energies needn't measure the coupling of its spins.", "The relaxed crystal is far from the starting structure.", "This is the lowest state found from 14 collinear starts and from another calculation's result. The list's distances and energies, per Ti, are from rougher runs with fewer k-points, on the structure to which parallel spins first relaxed. With the two compared states relaxed and with the full k-points, the best other state (spins opposed in half of the Ti1–Ti2 pairs at 3.22 Å, none of Ti2–Ti2 at 3.45 Å, none at 4.62 Å, half of Ti1–Ti2 at 5.36 Å and none of Ti2–Ti2 at 6.45 Å) lies 10.0 meV per Ti higher. The two may differ in their structure, moments or orbitals as well as their order, so that needn't be a coupling of the spins, and the lead may be smaller. The list leaves out further states.", "Parallel spins end 13.7 meV per Ti lower from a later start than from an earlier one, which may come from another structure, other moments or another filling of the orbitals.", "The minority spin has a gap of 0.17 eV, with the Fermi level within 0.05 eV of its upper edge.", "The search for the ground state also went on from the structure and moments of another calculation of this crystal, which had ended lower than its usual starts, and whose times aren't counted here. That calculation began from its own structure, in space group C2/m, which may have been a measured one."]}}